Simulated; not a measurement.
{"material": "amorphous Ge₃₃S₄₇Se₂₀", "family": "selector and phase-change alloys", "design": {"base": "S", "second": "Se", "second_percent": 20, "third": "Ge", "third_percent": 33, "fourth": null, "fourth_percent": 0}, "nominal_atomic_percent": {"Ge": 33.0, "S": 47.0, "Se": 20.0}, "method": "One cell of this glass, which learned potentials quenched from the melt and DFT then relaxed. One cell's values scatter about the glass's. The melts were cooled under a load, which was chosen to bring six trial glasses near their measured densities. So fast a quench leaves more disorder than a real glass has, and the composition may really crystallise or unmix. VASP then calculated the cells in r²SCAN+rVV10 at one k-point, without spin. A cell counts as relaxed if no force is over 0.15 eV/Å. A learned potential proposes how the ions follow a strain or a field, and directions in which it slides are pinned. That can leave one cell's modulus a fifth too high. The moduli are Voigt's averages, an upper bound. Neighbours are counted within 0.4 Å of the sum of their covalent radii but not across four-membered rings, and their means are over the atoms. The mean bond length averages each kind of bond's median. The formation energy is from the elements' crystals and molecules, whose runs had their own cutoff and k-meshes, with no correction. The electrons' responses are plain r²SCAN's. The spectrum is of independent electrons on a finer mesh, with the empty bands raised by HSE06's shift. Tauc's line is fitted where α is 100,000 to 400,000 per cm. The index is at 1550 nm, from that spectrum alone. The index leaves out the defects' absorption, below the Tauc gap or under 0.25 eV in r²SCAN. A nearly gapless cell's index can be a fifth from the others'.", "check_against_measurements": {"summary": "Against measurements on chalcogenide films and glasses, this method's mean error, and its root-mean-square error in a change, were: density 3% low and 4% (32 cases, and 1 with no value); Young's modulus 14% low and 20% (32 cases); index 7% high and 11% (18 cases); dielectric constant κ 4% high and 24% (8 cases, and 2 with no value); Tauc gap 22% low and 29% (27 cases). Over amorphous materials of all sorts, they were 1% high and 2% for 50 bond lengths, and 1% high and 13% for 53 coordination numbers. Between like materials the Tauc gap did no better than predicting no change. There were too few cases to judge dielectric constant κ. No formation energy or thermal conductivity was compared.", "properties": {"density": {"bar": "met", "least_change_taken_as_resolved": "10%"}, "Young's modulus": {"bar": "missed, with an error in a change of 20%, against a bar of 13% and 44% for predicting no change", "least_change_taken_as_resolved": "22%"}, "refractive index": {"bar": "missed, with an error in a change of 11%, against a bar of 3.5% and 22% for predicting no change", "least_change_taken_as_resolved": "13%"}, "mean bond length": {"bar": "missed, with an error in a change of 2.7% among films, against a bar of 2% and 22% for predicting no change", "least_change_taken_as_resolved": "4%"}, "mean coordination number": {"bar": "missed, with an error in a change of 13% (15% among films), against a bar of 10% and 69% for predicting no change", "least_change_taken_as_resolved": "17%"}}, "failed": {"Tauc gap, between like materials": "an error in a change of 29%, against a bar of 9% and 24% for predicting no change"}}, "atoms_in_the_cell": {"Ge": 33, "S": 47, "Se": 20}, "density_g_per_cm3": 3.093, "youngs_modulus_gpa": 11.943, "mean_coordination": 2.66, "mean_bond_length_angstrom": 2.278, "formation_energy_ev_per_atom": -0.248, "static_dielectric_constant": 6.484, "refractive_index": 2.154, "tauc_gap_ev": 2.12, "bulk_modulus_gpa": 10.782, "shear_modulus_gpa": 4.54, "electronic_dielectric_constant": 4.617, "hse06_gap_between_levels_at_gamma_ev": 1.663, "failures": [], "structure_from_the_learned_potential": {"cubic_cell_side_angstrom": 14.259, "positions_angstrom": {"Ge": [[13.382, 2.188, 7.39], [7.749, 9.784, 0.745], [3.667, 13.492, 0.018], [5.825, 5.393, 3.166], [11.332, 3.614, 1.145], [5.262, 12.681, 8.33], [13.007, 12.389, 2.823], [13.305, 7.144, 8.915], [8.394, 11.948, 7.017], [7.963, 3.327, 1.496], [7.775, 12.324, 2.631], [12.731, 9.545, 3.563], [3.676, 4.489, 7.399], [1.095, 9.154, 9.625], [4.602, 2.824, 11.979], [4.994, 2.665, 3.355], [5.358, 13.438, 11.588], [2.699, 2.159, 5.976], [12.589, 2.782, 12.397], [6.093, 5.307, 11.47], [1.387, 1.522, 12.652], [7.775, 11.345, 10.336], [5.692, 9.112, 2.8], [0.388, 4.311, 0.487], [9.324, 4.372, 12.741], [5.378, 11.622, 5.12], [10.225, 10.047, 12.733], [11.339, 4.411, 9.268], [13.614, 10.944, 12.33], [10.629, 2.243, 6.67], [4.008, 6.899, 9.024], [10.3, 13.89, 4.52], [14.144, 8.47, 6.119]], "S": [[13.814, 6.287, 7.014], [8.173, 2.71, 13.592], [13.042, 7.549, 2.609], [1.979, 13.699, 12.708], [5.272, 0.94, 13.071], [11.378, 10.915, 2.45], [0.175, 10.984, 3.841], [4.568, 11.832, 12.834], [10.655, 3.16, 11.158], [9.52, 13.645, 2.45], [2.606, 5.201, 9.208], [1.404, 2.309, 0.49], [10.603, 5.38, 14.205], [7.458, 5.507, 1.663], [7.58, 13.381, 11.24], [2.237, 4.311, 5.685], [0.17, 11.094, 0.177], [11.714, 0.814, 7.997], [4.388, 2.392, 7.416], [4.995, 4.61, 13.274], [11.731, 1.805, 14.177], [2.542, 2.735, 11.203], [5.843, 8.606, 0.644], [12.398, 3.118, 5.616], [7.879, 9.978, 3.069], [13.426, 9.383, 8.408], [9.426, 11.208, 8.851], [5.259, 7.303, 10.829], [13.447, 3.75, 9.037], [3.881, 12.36, 6.584], [11.334, 6.54, 9.839], [8.245, 5.964, 11.658], [6.478, 13.314, 4.111], [5.947, 3.425, 10.278], [9.852, 3.028, 2.671], [8.22, 9.682, 11.759], [10.162, 11.997, 5.662], [4.036, 4.375, 2.299], [0.519, 7.259, 10.629], [11.915, 8.758, 5.432], [6.214, 3.895, 4.786], [9.089, 1.287, 5.433], [6.522, 1.694, 2.034], [12.268, 12.583, 11.68], [13.169, 4.222, 2.19], [5.266, 6.049, 7.373], [13.79, 1.265, 11.408]], "Se": [[7.151, 13.881, 7.533], [12.221, 9.011, 11.988], [7.404, 12.08, 0.32], [1.691, 6.234, 0.991], [13.721, 4.81, 12.624], [4.071, 10.692, 3.361], [9.532, 3.989, 7.829], [5.677, 10.664, 9.534], [1.366, 10.988, 11.024], [4.049, 14.108, 9.739], [3.397, 1.046, 3.997], [6.942, 10.199, 6.175], [12.568, 0.109, 4.089], [2.991, 8.9, 8.215], [9.726, 8.645, 0.312], [13.99, 13.167, 0.813], [1.023, 0.837, 7.06], [10.662, 12.346, 13.179], [14.135, 7.692, 0.688], [5.416, 7.387, 4.347]]}}, "structure_relaxed_by_dft": {"cubic_cell_side_angstrom": 14.332, "positions_angstrom": {"Ge": [[13.571, 2.221, 7.527], [7.593, 9.59, 0.917], [3.797, 13.752, 0.019], [5.368, 5.243, 2.87], [11.311, 3.68, 1.12], [5.442, 12.84, 8.302], [13.098, 12.535, 2.84], [13.399, 7.173, 9.082], [8.573, 12.19, 6.991], [7.882, 3.383, 1.485], [8.477, 11.981, 3.092], [12.854, 9.686, 3.615], [3.647, 4.587, 7.326], [1.091, 9.233, 9.79], [4.596, 2.873, 11.963], [4.996, 2.429, 3.288], [5.525, 13.534, 11.649], [2.762, 2.125, 6.016], [12.6, 2.743, 12.515], [6.131, 5.35, 11.406], [1.376, 1.517, 12.703], [7.968, 11.462, 10.34], [5.337, 8.903, 2.649], [0.328, 4.287, 0.508], [9.344, 4.391, 12.773], [5.595, 11.73, 5.039], [10.162, 10.027, 12.922], [11.494, 4.423, 9.403], [13.566, 11.034, 12.497], [10.824, 2.328, 6.736], [4.001, 7.001, 8.977], [10.465, 14.202, 4.402], [14.185, 8.581, 6.263]], "S": [[13.86, 6.374, 7.13], [8.191, 2.745, 13.655], [13.211, 7.645, 2.741], [2.125, 13.811, 12.722], [5.389, 1.052, 13.06], [11.49, 11.02, 2.463], [0.209, 11.14, 3.88], [4.792, 12.038, 13.067], [10.699, 3.118, 11.218], [9.623, 13.948, 2.422], [2.607, 5.287, 9.17], [1.27, 2.24, 0.485], [10.649, 5.43, 14.191], [7.191, 5.525, 1.603], [7.744, 13.471, 11.328], [2.153, 4.245, 5.666], [0.211, 11.21, 0.196], [11.857, 0.902, 8.125], [4.449, 2.511, 7.432], [5.01, 4.693, 13.213], [11.719, 1.803, 14.308], [2.492, 2.824, 11.277], [5.503, 8.842, 0.414], [12.657, 3.157, 5.725], [7.5, 8.99, 3.1], [13.465, 9.406, 8.571], [9.62, 11.469, 8.848], [5.372, 7.357, 10.711], [13.624, 3.807, 9.179], [4.074, 12.414, 6.601], [11.483, 6.527, 10.093], [8.305, 5.957, 11.601], [6.587, 13.3, 3.903], [5.927, 3.454, 10.239], [9.802, 3.289, 2.668], [8.353, 9.685, 11.632], [10.434, 12.428, 5.777], [3.905, 3.827, 1.925], [0.599, 7.287, 10.749], [12.002, 8.919, 5.496], [5.92, 3.957, 4.64], [9.286, 1.51, 5.433], [6.721, 1.564, 2.142], [12.156, 12.64, 11.925], [13.147, 4.296, 2.181], [5.125, 6.252, 7.18], [13.809, 1.204, 11.532]], "Se": [[7.3, 14.102, 7.546], [12.251, 9.049, 12.247], [7.824, 11.882, 0.633], [1.681, 6.161, 1.071], [13.755, 4.777, 12.708], [4.002, 10.567, 3.672], [9.757, 4.117, 7.871], [5.844, 10.838, 9.545], [1.276, 11.074, 11.186], [4.201, 14.194, 9.79], [3.498, 0.82, 4.167], [7.228, 10.398, 6.164], [12.801, 0.203, 4.117], [2.992, 9.081, 8.363], [9.575, 8.489, 0.284], [14.091, 13.273, 0.816], [1.13, 0.848, 7.242], [10.551, 12.301, 13.474], [14.248, 7.68, 0.768], [4.198, 7.104, 3.641]]}}, "run_times": ["melt and quench on a learned NEP in LAMMPS, and an anneal on PET-MAD-S 1.6, 6 runs (100 atoms): 1,254 to 1,396 s each on 4 vCPUs (AMD EPYC).", "r²SCAN+rVV10 relaxation in VASP, 6 runs (100 atoms): 545 to 1,979 s each on 16 vCPUs (AMD EPYC, Intel Xeon).", "r²SCAN response to a field in VASP, 4 runs (100 atoms): 1,641 to 2,560 s each on 16 vCPUs (AMD EPYC, Intel Xeon).", "r²SCAN+rVV10 force constants in VASP, 4 runs (100 atoms): 718 to 1,006 s each on 16 vCPUs (AMD EPYC, Intel Xeon).", "r²SCAN+rVV10 elastic constants in VASP, 6 runs (100 atoms): 768 to 2,239 s each on 16 vCPUs (AMD EPYC, Intel Xeon).", "HSE06 levels in VASP, 4 runs (100 atoms): 157 to 212 s each on 16 vCPUs (AMD EPYC, Intel Xeon).", "r²SCAN optical spectrum in VASP, 4 runs (100 atoms): 443 to 1,132 s each on 16 vCPUs (AMD EPYC, Intel Xeon)."]}